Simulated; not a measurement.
{"formula": "La3Mg2Au2Si4", "space_group": "Immm", "property": "Bader charges", "method": {"name": "r²SCAN, with Bader's analysis of the density", "program": "our DFT code", "known_error": "In our tests on over 100 crystals, our DFT code's and VASP's mean charges of an element differed by 0.01 e in the median, and by about 0.3 e at most, in perchlorates, where our DFT code's match a calculation with all the electrons."}, "notes": ["Sites are numbered by element in the order of the structure's list, and are given only where an element's atoms differ by 0.05 e or more.", "A Bader charge is not an oxidation state: in a salt it's usually smaller, and in an alloy it also counts how the atoms share the space.", "Our own script averages the atoms' charges, and gives any maximum of the density on a bond between two like atoms of a non-metal or metalloid to those atoms.", "Electrons between the atoms, as in an electride, count as an atom's unless the density has a maximum there.", "The values leave out spin–orbit coupling."], "values": {"mean_charges_e": {"La": 1.57, "Mg": 1.51, "Au": -1.4, "Si": -1.23}, "charges_of_unlike_sites_e": {"Si1": -0.39, "Si2": -2.07}, "mean_basin_volumes_Å3": {"La": 22.8, "Mg": 6.9, "Au": 27.1, "Si": 28.0}}, "structure": {"cell": {"a": 4.356, "b": 4.361, "c": 26.162}, "sites": [["La", "2a", 0, 0, 0], ["La", "4j", 0.5, 0, 0.3607], ["Mg", "4i", 0, 0, 0.25], ["Au", "4j", 0.5, 0, 0.0911], ["Si", "4i", 0, 0, 0.4543], ["Si", "4j", 0.5, 0, 0.1867]], "relaxed_in": "r²SCAN", "starting_structure": "a calculated one from the Open Quantum Materials Database"}, "ground_state": {"method": "r²SCAN", "program": "our DFT code", "energy_above_hull_meV_per_atom": 25, "magnetic_order": "none"}, "run_times": {"this_property": ["Our DFT code, r²SCAN single point with Bader charges (11 atoms, 400 k-points): 15 s on 16 vCPUs (AMD EPYC)."]}}